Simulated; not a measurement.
{"formula": "CrRhAs", "space_group": "P-62m", "property": "magnetic ground state among collinear orders", "method": {"name": "r²SCAN", "program": "dft", "known_error": "On metals of V to Ni other than oxides and halides in our tests, it told rightly whether a magnet has a net moment or is an antiferromagnet in 82 of 96, made strong magnets' net moments 14% too large on average, and gave moments to 13 of 22 that have no magnetic order. Its competing phases and elements may have used one too. Put on one zero, their energies agreed within 0.13 meV per atom in nine of ten, but about one magnetic run in fifty ended in another state."}, "notes": ["The moments are spins alone, and a site's is that within a sphere whose radius is about 0.4 of its atom's shortest bond.", "A label such as As2 counts that element's sites, in the structure's order.", "r²SCAN can give a metal moments that are too large, or that the real one lacks, and can choose the wrong order.", "r²SCAN's large moments on Cr made several metals' volumes over 5% too large in our tests."], "caution": "Some of these results are doubtful; see the notes after them.", "structure": {"cell": {"a": 6.438, "c": 3.747}, "sites": [["Cr", "3f", 0.4086, 0, 0], ["Rh", "3g", 0.7448, 0, 0.5], ["As", "1a", 0, 0, 0], ["As", "2d", "1/3", "2/3", 0.5]], "relaxed_in": "r²SCAN", "starting_structure": "a measured one from the Crystallography Open Database"}, "values": {"magnetic_order": "antiferromagnetic", "kind_of_order_is_decided_in_this_method": true, "net_moment_μB_per_formula_unit": 0.0, "site_moments_μB": {"Cr": [3.41, -3.41], "Rh": [0.12, -0.12, 0.08, -0.08, 0.0], "As2": [0.14, -0.14, 0.06, -0.06]}, "list_of_orders": [{"order": "the ground state's order (spins opposed in 1/3 of the Cr–Cr pairs at 3.40 Å, none at 3.73 Å and 2/3 at 4.57 Å)", "energy_meV_per_magnetic_atom": -5.8}, {"order": "parallel spins", "energy_meV_per_magnetic_atom": 0}, {"order": "spins opposed in 2/3 of the Cr–Cr pairs at 3.40 Å, none at 3.73 Å and 2/3 at 4.57 Å", "energy_meV_per_magnetic_atom": 33}, {"order": "spins opposed in 2/3 of the Cr–Cr pairs at 3.40 Å, all at 3.73 Å and none at 4.57 Å", "energy_meV_per_magnetic_atom": 36}]}, "measured": ["The measured magnetic order is antiferromagnetic, noncollinear, with k = (1/3, 1/3, 1/2), at 3.5 K, by neutron diffraction, on a powder (Shang et al., arXiv:2605.07540, 2026).", "A real order can be non-collinear, or repeat over a longer distance than any of the few arrangements that are calculated."], "ground_state": {"method": "r²SCAN", "program": "dft", "energy_above_hull_meV_per_atom": 0}, "notes_on_the_results": {"notes": ["By their coarse meshes of k-points, the list's energies can be several meV off.", "Learned potentials relaxed some other structures of this formula and put them higher, and DFT didn't calculate them, so one may still be lower.", "Spins are opposed in 1/3 of the Cr–Cr pairs at 3.38 Å and in none at 3.75 Å. The spins form (100) layers 1.0 to 2.3 Å apart, three up and three down.", "This is the lowest state found from ten collinear starts. The list's distances and energies, per Cr, are from rougher runs with fewer k-points, on the structure relaxed from parallel spins. With the two compared states relaxed and with the full k-points, this state lies 14.2 meV per Cr below parallel spins. The list leaves out further states, from +55 up.", "By our own fit to the orders' energies, the couplings compete. So a non-collinear order, which this search leaves out, is likely to be lower.", "In its magnetic order, a distortion strains the crystal by up to 0.3% and shifts atoms by up to 0.04 Å, which is averaged out in the structure that is given."]}}